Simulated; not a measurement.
{"material": "TiRe on β-Ga₂O₃(010)", "family": "contacts to zinc oxide and gallium oxide", "design": {"semiconductor": "beta-Ga2O3", "face": "(010)", "contact": "TiRe"}, "name": "TiRe on β-Ga₂O₃(010)", "semiconductor": "beta-Ga2O3", "semiconductor_face": "(010)", "contact": "TiRe", "contact_structure": "relaxed from COD 1523516", "contact_space_group": "Pm-3m", "spin": "none, so any magnetic order is left out", "terminating_element": null, "segregated_element": null, "method": "Periodic cells of alternating semiconductor and contact, each with two interfaces and its own orientation of the contact, which takes the strain. The learned potential PET-MAD chose each cell's endings and arrangement. The DFT code then relaxed all but the semiconductor's middle in r²SCAN (PAW, 480 eV). A barrier joins r²SCAN's Fermi level to the bulk's HSE06 band edges through the electrostatic potential in that middle. It and the interface energy are means of the cell's two interfaces. The interface energy is against the bulk semiconductor and the strained contact, whose strain energy is the learned potential's, at the chemical potentials given, which are in the middle of any range that is left free, and against the pure element for any added atoms. That with no reservoir has each cell at the potentials that favour it least, of those that the two crystals allow. A relaxation has settled once its forces are under 0.12 eV/Å and the next step promises under 0.03 eV, or once they are under 0.35 eV/Å and two steps have gained under 0.03 eV.", "check_against_measurements": {"summary": "This method failed its comparison with measurements on such contacts. Against published electron barriers of 28 contacts on ZnO and β-Ga₂O₃, it was 0.57 eV off (root mean square), and 0.28 eV too low on average. The difference between two contacts was 0.75 eV off, which is worse than the 0.25 eV of predicting none, as it makes barriers vary with the metal far more than measured ones do. Compounds and interface energies are unchecked. That comparison came before the search was made to favour stoichiometric faces, and a rerun of most of its cases was still worse than predicting none. The calculated gaps of ZnO and β-Ga₂O₃ are only 2.50 and 4.19 eV, against a measured 3.35 (as quoted in Allen's thesis, University of Canterbury, 2008) and 4.88 (as quoted by Mock et al., Physical Review B 96, 245205, 2017), so hole barriers are probably too low. So these values are this method's, and aren't known to be a real contact's.", "properties": {}}, "notes": ["every interface is clean and at 0 K; the search lets the outer 3 to 4 Å of each crystal mix, which for a reactive metal can take up most or all of the contact, as that may be only 11 Å thick", "the search is short and can miss the lowest arrangement, and the barriers have no image lowering or band bending", "the k-mesh is shifted to leave out the zone's centre, so states at a band's very edge aren't sampled; a negative barrier means that the Fermi level lies in the band, and its size is rough", "in choosing the cells, any more or less O than a stoichiometric face has was priced at whichever end of the semiconductor's range of chemical potentials favours it least"], "caution": "Some of these results are doubtful; see the notes after them.", "electron_barrier_eV": 0.16, "hole_barrier_eV": 4.03, "hse06_band_gap_eV": 4.19, "interface_energy_J_per_m2": -1.91, "interface_energy_with_no_reservoir_J_per_m2": 0.26, "values_are": "means over the cells", "cells_without_a_result": 0, "barrier_standard_error_eV": 0.27, "barrier_standard_error_is": "from the 0.27 eV by which such a contact's cells usually scatter", "chemical_potentials_against_the_elements_eV": {"Ga": -2.61, "O": -1.74, "Ti": -0.44, "Re": -0.44}, "cells": [{"contact_face": "(100)", "contact_strains_percent": [-4.1, -6.4], "area_angstrom2": 69.1, "formula": "Ga59O97Re32Ti41", "electron_barrier_eV": 0.16, "hole_barrier_eV": 4.03, "interface_energy_J_per_m2": -1.91, "rough_electron_barriers_at_the_semiconductors_upper_and_lower_faces_from_the_field_in_its_middle_eV": [-0.11, 0.42], "k_mesh": [6, 2, 1], "largest_force_eV_per_angstrom": 0.07, "relaxation_settled": true, "thickest_mixed_layer_angstrom": 2.5, "contact_atoms": 73, "contact_atoms_over_3.6_angstrom_from_the_semiconductors": 42, "structure_from_the_learned_potential": {"lattice_angstrom": [[5.808, 0.0, 0.0], [2.884, 11.902, 0.0], [0.096, 0.327, 38.731]], "species": ["Ti", "Ti", "Ti", "Ti", "Ti", "Ti", "Ti", "Ti", "Re", "Re", "Re", "Re", "Re", "Re", "Re", "Re", "Ga", "Ti", "Ti", "Ti", "Ti", "Ti", "Ti", "Ti", "O", "O", "O", "O", "O", "Ti", "O", "O", "Ga", "Ti", "Ga", "Ga", "Ga", "O", "O", "O", "Ga", "O", "Ga", "O", "O", "O", "O", "O", "O", "O", "O", "Ga", "Ga", "Ga", "Ga", "Ga", "Ga", "Ga", "Ga", "O", "O", "O", "O", "O", "O", "Ga", "Ga", "Ga", "Ga", "O", "O", "O", "O", "O", "O", "Ga", "Ga", "Ga", "Ga", "O", "O", "O", "O", "O", "O", "Ga", "Ga", "Ga", "Ga", "O", "O", "O", "O", "O", "O", "Ga", "Ga", "Ga", "Ga", "O", "O", "O", "O", "O", "O", "Ga", "Ga", "Ga", "Ga", "O", "O", "O", "O", "O", "O", "Ga", "Ga", "Ga", "Ga", "O", "O", "O", "O", "O", "O", "Ga", "Ga", "Ga", "Ga", "O", "O", "O", "O", "O", "O", "Ga", "Ga", "Ga", "Ga", "O", "O", "O", "O", "O", "O", "Ga", "Ga", "Ga", "O", "O", "Ga", "O", "O", "O", "O", "O", "O", "O", "O", "Ga", "O", "Ga", "Ga", "Ga", "O", "Ga", "Ga", "Ga", "Ga", "O", "O", "O", "O", "O", "O", "O", "O", "O", "O", "O", "O", "Ti", "Ti", "Ti", "Ti", "Ti", "Ti", "Ti", "Ti", "Re", "Re", "Re", "Re", "Re", "Re", "Re", "Re", "Ti", "Ti", "Ti", "Ti", "Ti", "Ti", "Ti", "Ti", "Re", "Re", "Re", "Re", "Re", "Re", "Re", "Re", "Ti", "Ti", "Ti", "Ti", "Ti", "Ti", "Ti", "Ti", "Re", "Re", "Re", "Re", "Re", "Re", "Re", "Re"], "cartesian_positions_angstrom": [[4.485, 5.6, -15.965], [1.588, 5.641, -15.94], [7.39, 8.613, -15.91], [4.498, 2.648, -15.934], [1.592, 2.66, -15.924], [4.471, 11.611, -15.883], [4.479, 8.627, -15.889], [7.378, 11.6, -15.886], [5.879, 7.091, -14.34], [3.062, 4.112, -14.322], [5.926, 10.141, -14.266], [3.094, 7.103, -14.281], [5.929, 4.11, -14.284], [3.022, 10.136, -14.238], [3.032, 1.22, -14.232], [5.949, 1.22, -14.231], [7.344, 8.42, -12.923], [1.583, 5.623, -12.81], [7.348, 11.679, -12.695], [4.485, 5.525, -12.676], [4.536, 8.704, -12.623], [1.636, 2.795, -12.595], [4.502, 2.744, -12.503], [4.448, 11.727, -12.472], [5.869, 10.304, -12.05], [2.998, 10.299, -11.985], [4.442, 3.983, -10.889], [1.707, 3.885, -10.852], [7.28, 8.268, -10.829], [2.895, 7.063, -10.727], [4.51, 7.94, -10.691], [4.392, 0.147, -10.654], [6.047, 5.103, -10.69], [7.423, 10.152, -10.418], [1.463, 1.386, -10.407], [4.448, 11.065, -9.296], [3.06, 4.022, -9.317], [2.898, 5.972, -9.227], [2.856, 2.087, -9.166], [5.954, 9.852, -9.134], [4.433, 1.128, -9.085], [6.033, 1.988, -9.08], [5.649, 7.875, -9.07], [2.825, 10.044, -9.061], [5.876, 5.972, -9.071], [4.193, 4.01, -7.709], [7.135, 8.038, -7.692], [1.611, 3.895, -7.667], [4.338, 0.05, -7.6], [4.425, 11.887, -7.592], [4.468, 7.918, -7.6], [2.878, 6.997, -7.635], [5.821, 4.841, -7.603], [1.394, 1.919, -7.522], [7.345, 10.024, -7.495], [4.356, 10.838, -6.087], [4.361, 1.086, -6.056], [3.0, 4.076, -6.098], [5.695, 7.82, -6.042], [2.761, 9.923, -6.062], [5.95, 2.0, -6.076], [5.933, 9.82, -6.104], [2.788, 2.085, -6.101], [2.845, 6.002, -6.11], [5.848, 5.9, -6.101], [5.802, 4.873, -4.557], [2.89, 7.029, -4.557], [7.328, 10.013, -4.557], [1.364, 1.888, -4.557], [4.192, 3.996, -4.557], [4.5, 7.906, -4.557], [1.58, 3.888, -4.557], [7.111, 8.013, -4.557], [4.309, 0.045, -4.557], [4.382, 11.857, -4.557], [4.339, 10.824, -3.038], [4.352, 1.078, -3.038], [2.982, 4.062, -3.038], [5.709, 7.839, -3.038], [2.729, 9.947, -3.038], [5.962, 1.955, -3.038], [5.926, 9.839, -3.038], [2.766, 2.062, -3.038], [2.847, 5.996, -3.038], [5.844, 5.906, -3.038], [5.802, 4.873, -1.519], [2.89, 7.029, -1.519], [7.328, 10.013, -1.519], [1.364, 1.888, -1.519], [4.192, 3.996, -1.519], [4.5, 7.906, -1.519], [1.58, 3.888, -1.519], [7.111, 8.013, -1.519], [4.309, 0.045, -1.519], [4.382, 11.857, -1.519], [4.339, 10.824, 0.0], [4.352, 1.078, 0.0], [2.982, 4.062, 0.0], [5.709, 7.839, 0.0], [2.729, 9.947, 0.0], [5.962, 1.955, 0.0], [5.926, 9.839, 0.0], [2.766, 2.062, 0.0], [2.847, 5.996, 0.0], [5.844, 5.906, 0.0], [5.802, 4.873, 1.519], [2.89, 7.029, 1.519], [7.328, 10.013, 1.519], [1.364, 1.888, 1.519], [4.192, 3.996, 1.519], [4.5, 7.906, 1.519], [1.58, 3.888, 1.519], [7.111, 8.013, 1.519], [4.309, 0.045, 1.519], [4.382, 11.857, 1.519], [4.339, 10.824, 3.038], [4.352, 1.078, 3.038], [2.982, 4.062, 3.038], [5.709, 7.839, 3.038], [2.729, 9.947, 3.038], [5.962, 1.955, 3.038], [5.926, 9.839, 3.038], [2.766, 2.062, 3.038], [2.847, 5.996, 3.038], [5.844, 5.906, 3.038], [5.802, 4.873, 4.557], [2.89, 7.029, 4.557], [7.328, 10.013, 4.557], [1.364, 1.888, 4.557], [4.192, 3.996, 4.557], [4.5, 7.906, 4.557], [1.58, 3.888, 4.557], [7.111, 8.013, 4.557], [4.309, 0.045, 4.557], [4.382, 11.857, 4.557], [4.364, 10.834, 6.073], [4.364, 1.069, 6.076], [2.997, 4.083, 6.08], [5.688, 7.819, 6.043], [2.77, 9.92, 6.053], [5.954, 1.99, 6.076], [5.935, 9.808, 6.11], [2.792, 2.086, 6.112], [2.835, 6.003, 6.12], [5.86, 5.909, 6.086], [7.369, 9.998, 7.494], [1.395, 1.913, 7.512], [5.831, 4.881, 7.589], [4.482, 7.86, 7.617], [4.429, 11.878, 7.606], [2.879, 6.945, 7.682], [4.338, 0.03, 7.618], [4.177, 4.089, 7.682], [1.603, 3.903, 7.701], [7.137, 7.998, 7.729], [2.842, 9.938, 9.012], [5.949, 1.926, 9.018], [5.967, 9.882, 9.041], [5.897, 5.933, 9.121], [5.658, 7.862, 9.103], [2.825, 2.046, 9.115], [4.397, 10.884, 9.164], [4.365, 1.037, 9.173], [3.126, 4.024, 9.302], [2.884, 6.055, 9.385], [7.35, 10.163, 10.308], [1.365, 1.785, 10.381], [5.951, 4.749, 10.524], [3.01, 7.428, 10.616], [4.617, 8.261, 10.657], [4.458, 3.726, 10.683], [4.524, 11.894, 10.704], [4.473, 0.012, 10.726], [1.612, 3.618, 10.786], [7.321, 8.478, 11.009], [6.095, 6.034, 11.807], [6.066, 1.724, 12.367], [3.099, 1.526, 12.496], [3.116, 10.415, 12.496], [3.147, 7.242, 12.549], [3.118, 4.534, 12.746], [4.552, 11.901, 12.826], [4.586, 0.08, 12.826], [4.53, 3.049, 12.85], [4.586, 8.89, 12.9], [1.705, 3.078, 13.018], [7.538, 8.91, 13.081], [4.66, 5.92, 13.129], [1.632, 5.934, 13.195], [6.02, 10.458, 14.46], [6.034, 1.496, 14.61], [3.133, 1.523, 14.652], [3.132, 10.436, 14.665], [6.018, 4.411, 14.688], [6.023, 7.492, 14.696], [3.144, 7.471, 14.775], [3.14, 4.464, 14.856], [1.694, 0.009, 16.248], [4.584, 0.011, 16.25], [7.476, 8.972, 16.309], [4.59, 8.969, 16.31], [1.673, 2.967, 16.331], [4.595, 5.968, 16.359], [1.666, 5.971, 16.364], [4.588, 2.963, 16.345], [3.123, 10.438, 17.912], [6.027, 10.442, 17.932], [3.135, 1.481, 17.914], [3.131, 4.469, 17.95], [3.13, 7.471, 17.944], [6.041, 1.474, 17.913], [6.036, 4.466, 17.961], [6.033, 7.47, 17.956], [1.688, 0.009, 19.565], [4.594, 0.008, 19.566], [4.588, 2.976, 19.557], [4.583, 5.966, 19.567], [4.579, 8.949, 19.575], [1.685, 2.978, 19.556], [1.681, 5.97, 19.568], [7.485, 8.949, 19.574], [3.124, 10.432, 21.224], [6.025, 10.433, 21.226], [3.138, 1.492, 21.188], [3.13, 4.466, 21.168], [3.133, 7.459, 21.191], [6.042, 1.491, 21.188], [6.044, 4.465, 21.174], [6.029, 7.457, 21.195]]}, "structure_relaxed_in_r2scan": {"lattice_angstrom": [[5.808, 0.0, 0.0], [2.884, 11.902, 0.0], [0.094, 0.214, 38.902]], "species": ["Ti", "Ti", "Ti", "Ti", "Ti", "Ti", "Ti", "Ti", "Re", "Re", "Re", "Re", "Re", "Re", "Re", "Re", "Ga", "Ti", "Ti", "Ti", "Ti", "Ti", "Ti", "Ti", "O", "O", "O", "O", "O", "Ti", "O", "O", "Ga", "Ti", "Ga", "Ga", "Ga", "O", "O", "O", "Ga", "O", "Ga", "O", "O", "O", "O", "O", "O", "O", "O", "Ga", "Ga", "Ga", "Ga", "Ga", "Ga", "Ga", "Ga", "O", "O", "O", "O", "O", "O", "Ga", "Ga", "Ga", "Ga", "O", "O", "O", "O", "O", "O", "Ga", "Ga", "Ga", "Ga", "O", "O", "O", "O", "O", "O", "Ga", "Ga", "Ga", "Ga", "O", "O", "O", "O", "O", "O", "Ga", "Ga", "Ga", "Ga", "O", "O", "O", "O", "O", "O", "Ga", "Ga", "Ga", "Ga", "O", "O", "O", "O", "O", "O", "Ga", "Ga", "Ga", "Ga", "O", "O", "O", "O", "O", "O", "Ga", "Ga", "Ga", "Ga", "O", "O", "O", "O", "O", "O", "Ga", "Ga", "Ga", "Ga", "O", "O", "O", "O", "O", "O", "Ga", "Ga", "Ga", "O", "O", "Ga", "O", "O", "O", "O", "O", "O", "O", "O", "Ga", "O", "Ga", "Ga", "Ga", "O", "Ga", "Ga", "Ga", "Ga", "O", "O", "O", "O", "O", "O", "O", "O", "O", "O", "O", "O", "Ti", "Ti", "Ti", "Ti", "Ti", "Ti", "Ti", "Ti", "Re", "Re", "Re", "Re", "Re", "Re", "Re", "Re", "Ti", "Ti", "Ti", "Ti", "Ti", "Ti", "Ti", "Ti", "Re", "Re", "Re", "Re", "Re", "Re", "Re", "Re", "Ti", "Ti", "Ti", "Ti", "Ti", "Ti", "Ti", "Ti", "Re", "Re", "Re", "Re", "Re", "Re", "Re", "Re"], "cartesian_positions_angstrom": [[4.467, 5.707, -16.072], [1.567, 5.729, -16.064], [7.364, 8.731, -15.986], [4.47, 2.724, -15.945], [1.564, 2.727, -15.963], [4.447, 11.706, -15.934], [4.462, 8.734, -15.988], [7.358, 11.702, -15.916], [5.859, 7.201, -14.43], [3.017, 4.235, -14.371], [5.9, 10.239, -14.29], [3.064, 7.238, -14.388], [5.921, 4.222, -14.348], [3.011, 10.232, -14.262], [3.0, 1.28, -14.202], [5.919, 1.281, -14.199], [7.323, 8.509, -12.986], [1.566, 5.77, -12.939], [7.32, 11.766, -12.651], [4.452, 5.732, -12.845], [4.5, 8.786, -12.658], [1.589, 2.846, -12.626], [4.451, 2.897, -12.61], [4.428, 11.759, -12.43], [5.843, 10.372, -12.007], [2.974, 10.356, -11.946], [4.45, 3.84, -10.804], [1.673, 3.724, -10.739], [7.223, 8.248, -10.804], [2.847, 7.07, -10.671], [4.468, 7.93, -10.725], [4.363, 0.131, -10.583], [6.037, 5.018, -10.791], [7.401, 10.162, -10.448], [1.46, 1.508, -10.393], [4.432, 11.079, -9.3], [3.115, 3.989, -9.351], [2.9, 5.936, -9.2], [2.844, 2.066, -9.051], [5.939, 9.839, -9.098], [4.427, 1.126, -9.054], [6.018, 1.977, -9.017], [5.642, 7.863, -9.14], [2.8, 10.047, -9.049], [5.893, 5.958, -9.138], [4.201, 4.024, -7.686], [7.133, 8.014, -7.654], [1.598, 3.9, -7.583], [4.335, 0.033, -7.569], [4.426, 11.891, -7.575], [4.482, 7.885, -7.619], [2.883, 6.978, -7.636], [5.829, 4.875, -7.64], [1.399, 1.927, -7.512], [7.342, 10.005, -7.521], [4.351, 10.834, -6.1], [4.362, 1.082, -6.062], [2.999, 4.077, -6.128], [5.696, 7.817, -6.081], [2.751, 9.929, -6.049], [5.955, 1.977, -6.044], [5.931, 9.816, -6.081], [2.789, 2.08, -6.059], [2.853, 6.003, -6.09], [5.84, 5.902, -6.091], [5.802, 4.873, -4.557], [2.89, 7.029, -4.557], [7.328, 10.013, -4.557], [1.364, 1.888, -4.557], [4.192, 3.996, -4.557], [4.5, 7.906, -4.557], [1.58, 3.888, -4.557], [7.111, 8.013, -4.557], [4.309, 0.045, -4.557], [4.382, 11.857, -4.557], [4.339, 10.824, -3.038], [4.352, 1.078, -3.038], [2.982, 4.062, -3.038], [5.709, 7.839, -3.038], [2.729, 9.947, -3.038], [5.962, 1.955, -3.038], [5.926, 9.839, -3.038], [2.766, 2.062, -3.038], [2.847, 5.996, -3.038], [5.844, 5.906, -3.038], [5.802, 4.873, -1.519], [2.89, 7.029, -1.519], [7.328, 10.013, -1.519], [1.364, 1.888, -1.519], [4.192, 3.996, -1.519], [4.5, 7.906, -1.519], [1.58, 3.888, -1.519], [7.111, 8.013, -1.519], [4.309, 0.045, -1.519], [4.382, 11.857, -1.519], [4.339, 10.824, 0.0], [4.352, 1.078, 0.0], [2.982, 4.062, 0.0], [5.709, 7.839, 0.0], [2.729, 9.947, 0.0], [5.962, 1.955, 0.0], [5.926, 9.839, 0.0], [2.766, 2.062, 0.0], [2.847, 5.996, 0.0], [5.844, 5.906, 0.0], [5.802, 4.873, 1.519], [2.89, 7.029, 1.519], [7.328, 10.013, 1.519], [1.364, 1.888, 1.519], [4.192, 3.996, 1.519], [4.5, 7.906, 1.519], [1.58, 3.888, 1.519], [7.111, 8.013, 1.519], [4.309, 0.045, 1.519], [4.382, 11.857, 1.519], [4.339, 10.824, 3.038], [4.352, 1.078, 3.038], [2.982, 4.062, 3.038], [5.709, 7.839, 3.038], [2.729, 9.947, 3.038], [5.962, 1.955, 3.038], [5.926, 9.839, 3.038], [2.766, 2.062, 3.038], [2.847, 5.996, 3.038], [5.844, 5.906, 3.038], [5.802, 4.873, 4.557], [2.89, 7.029, 4.557], [7.328, 10.013, 4.557], [1.364, 1.888, 4.557], [4.192, 3.996, 4.557], [4.5, 7.906, 4.557], [1.58, 3.888, 4.557], [7.111, 8.013, 4.557], [4.309, 0.045, 4.557], [4.382, 11.857, 4.557], [4.367, 10.837, 6.087], [4.364, 1.075, 6.081], [2.985, 4.085, 6.11], [5.697, 7.83, 6.083], [2.768, 9.935, 6.036], [5.961, 1.974, 6.051], [5.942, 9.819, 6.08], [2.789, 2.082, 6.073], [2.851, 6.011, 6.109], [5.853, 5.919, 6.063], [7.381, 10.007, 7.511], [1.398, 1.916, 7.516], [5.826, 4.9, 7.581], [4.521, 7.865, 7.638], [4.43, 11.88, 7.594], [2.913, 6.96, 7.682], [4.34, 0.038, 7.593], [4.175, 4.095, 7.671], [1.586, 3.905, 7.607], [7.157, 8.001, 7.674], [2.851, 9.967, 8.989], [5.943, 1.933, 8.982], [6.005, 9.901, 9.019], [5.921, 5.945, 9.098], [5.722, 7.886, 9.174], [2.809, 2.052, 9.059], [4.423, 10.879, 9.166], [4.355, 1.047, 9.155], [3.145, 4.014, 9.332], [2.921, 6.042, 9.349], [7.391, 10.164, 10.347], [1.329, 1.804, 10.384], [5.96, 4.759, 10.514], [3.03, 7.407, 10.596], [4.595, 8.303, 10.636], [4.48, 3.713, 10.655], [4.525, 11.918, 10.666], [4.482, 0.034, 10.681], [1.641, 3.645, 10.697], [7.289, 8.399, 10.845], [6.063, 6.036, 11.785], [6.078, 1.755, 12.282], [3.089, 1.519, 12.447], [3.079, 10.397, 12.423], [3.106, 7.258, 12.518], [3.103, 4.508, 12.737], [4.524, 11.909, 12.777], [4.569, 0.088, 12.777], [4.522, 3.022, 12.847], [4.544, 8.896, 12.93], [1.702, 3.051, 13.021], [7.485, 8.878, 13.044], [4.63, 5.912, 13.14], [1.604, 5.917, 13.191], [5.996, 10.444, 14.418], [6.012, 1.474, 14.585], [3.11, 1.503, 14.628], [3.091, 10.416, 14.62], [6.0, 4.39, 14.681], [5.999, 7.469, 14.681], [3.111, 7.446, 14.789], [3.121, 4.457, 14.861], [1.664, -0.01, 16.24], [4.56, -0.009, 16.242], [7.446, 8.965, 16.312], [4.561, 8.964, 16.311], [1.652, 2.936, 16.343], [4.577, 5.954, 16.393], [1.639, 5.956, 16.397], [4.563, 2.932, 16.349], [3.098, 10.427, 17.943], [6.003, 10.428, 17.97], [3.111, 1.449, 17.956], [3.11, 4.452, 17.988], [3.104, 7.462, 17.976], [6.013, 1.453, 17.963], [6.013, 4.425, 18.0], [6.009, 7.465, 17.995], [1.658, -0.012, 19.625], [4.568, -0.012, 19.631], [4.559, 2.944, 19.624], [4.554, 5.945, 19.611], [4.551, 8.939, 19.629], [1.663, 2.947, 19.622], [1.659, 5.942, 19.615], [7.462, 8.941, 19.636], [3.099, 10.428, 21.304], [6.006, 10.436, 21.3], [3.113, 1.473, 21.286], [3.116, 4.43, 21.258], [3.106, 7.453, 21.254], [6.014, 1.468, 21.286], [6.01, 4.421, 21.249], [6.011, 7.435, 21.244]]}}], "notes_on_the_results": {"notes": ["in cell 1 one or more of the contact's atoms have at least four O neighbours, as in their oxide, which the mixed layer's thickness can miss; the barrier is that of this reacted interface", "in cell 1 the two interfaces together hold much more O than the semiconductor's formula gives, as the search could add and remove atoms; a real contact with less O to draw on could have another barrier", "at electron barriers under 0.31 eV the Fermi level is inside r²SCAN's own conduction band, whose electrons may hold the barrier up", "in its cell the two crystals have mixed, so the interface isn't abrupt: the barrier there is that of the mixed layer found, and not of the contact's own crystal and face, and the interface energy includes the heat of that reaction, as far as this thin cell and short search let it go", "the search could add or remove atoms at the chemical potentials given, as if from a reservoir, and the interface energy includes what that gained; had the two crystals been their only source, with pure elements left over, the same cells would give 0.26 J/m², or less if those elements reacted in turn", "the valence edge is the highest level on the k-mesh, without spin–orbit coupling, so the gap and the hole barrier may be a little over this method's converged values"]}, "run_times": ["structure search with the learned potential PET-MAD (229 atoms): 1,147 s on 16 vCPUs (AMD EPYC).", "r²SCAN relaxation (229 atoms): 627 s on 16 vCPUs (Intel Xeon).", "r²SCAN single point (229 atoms): 3,944 s on 16 vCPUs (Intel Xeon)."]}